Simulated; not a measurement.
{"formula": "Na3Mn2NpSe6", "space_group": "C2/m", "property": "Bader charges", "method": {"name": "r²SCAN, with Bader's analysis of the density", "program": "our DFT code", "known_error": "In our tests on over 100 crystals, our DFT code's and VASP's mean charges of an element differed by 0.01 e in the median, and by about 0.3 e at most, in perchlorates, where our DFT code's match a calculation with all the electrons."}, "notes": ["A Bader charge is not an oxidation state: in a salt it's usually smaller, and in an alloy it also counts how the atoms share the space.", "Our own script averages the atoms' charges, and gives any maximum of the density on a bond between two like atoms of a non-metal or metalloid to those atoms.", "Electrons between the atoms, as in an electride, count as an atom's unless the density has a maximum there.", "The values leave out spin–orbit coupling.", "The remaining notes are on the crystal's structure and ground state.", "A partly filled 5f shell has several states in r²SCAN, and a calculation can end in one that is up to 0.1 eV per atom above the lowest, with another gap and another ranking of the magnetic orders.", "The ground state's moments on neptunium are the spins alone, without the orbital moments that spin–orbit coupling brings. The real moments on neptunium, and their order, may be quite different, or they may vanish.", "r²SCAN puts the filled 5f levels of neptunium too high and the empty ones too low, which can close a gap.", "Without a U, r²SCAN can turn an insulating sulfide or selenide with moments into a metal, as r²SCAN did GaV₄S₈ in our tests, though most such metals had no gap in HSE06 either.", "r²SCAN can give a metal moments that are too large, or that the real one lacks, and can choose the wrong order."], "values": {"mean_charges_e": {"Na": 0.85, "Mn": 1.22, "Np": 1.9, "Se": -1.15}, "mean_basin_volumes_Å3": {"Na": 9.6, "Mn": 12.3, "Np": 20.0, "Se": 34.5}}, "structure": {"cell": {"a": 6.932, "b": 11.631, "c": 7.339, "beta": 108.73}, "sites": [["Na", "2a", 0, 0, 0], ["Na", "4g", 0, 0.3377, 0], ["Mn", "4h", 0, 0.1693, 0.5], ["Np", "2d", 0, 0.5, 0.5], ["Se", "4i", 0.2185, 0, 0.7121], ["Se", "8j", 0.2395, 0.3244, 0.723]], "relaxed_in": "r²SCAN", "starting_structure": "a calculated one from the Alexandria database"}, "ground_state": {"method": "r²SCAN", "program": "our DFT code", "energy_above_hull_meV_per_atom": 6, "magnetic_order": "antiferromagnetic"}, "run_times": {"this_property": ["Our DFT code, r²SCAN single point with Bader charges (24 atoms, 168 k-points, spin-polarised): 4.2 min on 16 vCPUs (Intel Xeon)."]}}